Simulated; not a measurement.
{"formula": "GdCu2", "space_group": "Imma", "property": "orbital make-up of the electronic states", "method": {"name": "r²SCAN, with Löwdin's projections of the states", "program": "our DFT code", "known_error": "In our tests on 61 crystals, our DFT code and VASP agreed within 0.05 eV on a centre and 1 point on a share nine times in ten, but another choice of orbitals often changes a share by 10 to 60% of itself, and typically moves a centre by 0.1 eV, or by 0.3 for an early metal's d and 0.7 for a metal's p."}, "notes": ["Our DFT code projects the states on free atoms' orbitals, made orthogonal by Löwdin's method, and our own script averages over energy, so counts and shares are approximate.", "A shell's centre is the mean energy of the middle 80% of its filled states, over all its element's atoms, and its marks are the means around their 10% and 90% points. Its count includes its share of the bonds, so a formally empty shell has one too.", "r²SCAN puts Gd's filled 4f states about 3 eV too high, and its empty ones too low.", "Energies are from the Fermi level, and states are counted down to −12 eV, or −17 for Gd 5d. A shell may have gaps between its marks, so its centre is a mean and needn't be a level. Weight in a distant band can pull a mark far out, and the centre too.", "Densities of states are of both spins, and are converged to about 5%, except beside narrow peaks and in dips. Those at the Fermi level are averaged over about 0.1 eV, so beside a steep edge they take in its tail.", "The rest of the states lies in shells that aren't named, such as most elements' outer s, or in no orbital, as between the atoms. Most metals' empty p shells aren't projected on, so their neighbours' counts and shares take in part of that weight.", "The d shell of Gd is wide enough to take in part of the neighbours' states, so its weight in the filled states and at the Fermi level can be too high.", "These states are calculated without spin–orbit coupling, which would split Gd 4f.", "The remaining notes are on the crystal's structure and ground state.", "r²SCAN can choose the wrong magnetic order in a metal."], "caution": "The crystal's structure or ground state is in some doubt; see the notes after the results.", "values": {"filled_shells": {"Gd 5d": {"electrons_per_atom": 2.4, "centre_eV": -2.38, "lower_mark_eV": -4.8, "upper_mark_eV": -0.2}, "Gd 4f": {"electrons_per_atom": 7.0, "centre_eV": -5.39, "lower_mark_eV": -5.4, "upper_mark_eV": -5.3}, "Cu 3d": {"electrons_per_atom": 9.7, "centre_eV": -3.21, "lower_mark_eV": -4.0, "upper_mark_eV": -2.3}}, "states_at_the_fermi_level_per_eV_per_atom": 0.59, "mean_states_per_eV_per_atom_in_ranges_from_the_fermi_level": {"−1.5 to 0 eV": 0.45, "−0.3 to 0 eV": 0.6, "0 to 0.3 eV": 0.58, "0 to 1.5 eV": 0.82}, "shares_at_the_fermi_level_percent": {"Gd 5d": 56, "Cu 3d": 8, "Gd 4f": 3, "the rest": 33}, "states_at_the_fermi_level_per_eV_per_atom_of_its_element": {"Gd 5d": 0.98, "Gd 4f": 0.052, "Cu 3d": 0.074}}, "structure": {"cell": {"a": 4.282, "b": 6.887, "c": 7.292}, "sites": [["Gd", "4e", 0, 0.25, 0.0432], ["Cu", "8h", 0, 0.0536, 0.665]], "relaxed_in": "r²SCAN", "starting_structure": "a calculated one from the Materials Project"}, "ground_state": {"method": "r²SCAN", "program": "our DFT code", "energy_above_hull_meV_per_atom": 0, "magnetic_order": "antiferromagnetic"}, "notes_on_the_results": {"notes": ["Within 1.5 eV of the Fermi level the density of states, per eV and atom and averaged over about 0.1 eV, is highest (1.06) at +1.05 eV. Within 1.5 eV of the Fermi level it is lowest (0.28) at −0.90 eV.", "The remaining notes are on the crystal's structure and ground state.", "Learned potentials relaxed some other structures of this formula and put them higher, and DFT didn't calculate them, so one may still be lower."]}, "run_times": {"this_property": ["Our DFT code, r²SCAN single point with density of states (12 atoms, 7×7×7 k-mesh, 13×13×13 k-mesh for the density of states, spin-polarised): 2.2 min on 16 vCPUs (AMD EPYC)."]}}